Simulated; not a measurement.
{"formula": "MnPt2Ag", "space_group": "P4/mmm", "property": "Bader charges", "method": {"name": "r²SCAN, with Bader's analysis of the density", "program": "our DFT code", "known_error": "In our tests on over 100 crystals, our DFT code's and VASP's mean charges of an element differed by 0.01 e in the median, and by about 0.3 e at most, in perchlorates, where our DFT code's match a calculation with all the electrons."}, "notes": ["A Bader charge is not an oxidation state: in a salt it's usually smaller, and in an alloy it also counts how the atoms share the space.", "Our own script averages the atoms' charges, and gives any maximum of the density on a bond between two like atoms of a non-metal or metalloid to those atoms.", "Electrons between the atoms, as in an electride, count as an atom's unless the density has a maximum there.", "The values leave out spin–orbit coupling.", "The remaining notes are on the crystal's structure and ground state.", "r²SCAN can give a metal moments that are too large, or that the real one lacks, and can choose the wrong order."], "caution": "The crystal's structure or ground state is in some doubt; see the notes after the results.", "structure": {"cell": {"a": 2.823, "c": 7.753}, "sites": [["Mn", "1a", 0, 0, 0], ["Pt", "2h", 0.5, 0.5, 0.2299], ["Ag", "1b", 0, 0, 0.5]], "relaxed_in": "r²SCAN", "starting_structure": "a calculated one from the Alexandria database"}, "values": {"mean_charges_e": {"Mn": 1.01, "Pt": -0.62, "Ag": 0.22}, "mean_basin_volumes_Å3": {"Mn": 9.8, "Pt": 18.5, "Ag": 15.0}}, "ground_state": {"method": "r²SCAN", "program": "our DFT code", "energy_above_hull_meV_per_atom": 41, "magnetic_order": "antiferromagnetic"}, "notes_on_the_results": {"notes": ["The remaining notes are on the crystal's structure and ground state.", "A non-collinear magnetic order, of which none was calculated, is likely to be lower.", "In its magnetic order, a distortion shifts atoms by up to 0.03 Å, which is averaged out in the structure that is given."]}, "run_times": {"this_property": ["Our DFT code, r²SCAN single point with Bader charges (16 atoms, 480 k-points, spin-polarised): 2.0 min on 16 vCPUs (Intel Xeon)."]}}